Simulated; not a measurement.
{"formula": "Ti2NbPtN", "space_group": "P4/mmm", "property": "orbital make-up of the electronic states", "method": {"name": "r²SCAN, with Löwdin's projections of the states", "program": "our DFT code", "known_error": "In our tests on 61 crystals, our DFT code and VASP agreed within 0.05 eV on a centre and 1 point on a share nine times in ten, but another choice of orbitals often changes a share by 10 to 60% of itself, and typically moves a centre by 0.1 eV, or by 0.3 for an early metal's d and 0.7 for a metal's p."}, "notes": ["Our DFT code projects the states on free atoms' orbitals, made orthogonal by Löwdin's method, and our own script averages over energy, so counts and shares are approximate.", "A shell's centre is the mean energy of the middle 80% of its filled states, over all its element's atoms, and its marks are the means around their 10% and 90% points. Its count includes its share of the bonds, so a formally empty shell has one too.", "What a shell has below the lowest energy that is counted, as in the 2s bands of N, O and F, is left out, so its count can be short.", "Energies are from the Fermi level, and states are counted down to −12 eV. A shell may have gaps between its marks, so its centre is a mean and needn't be a level. Weight in a distant band can pull a mark far out, and the centre too.", "Densities of states are of both spins, and are converged to about 5%, except beside narrow peaks and in dips. Those at the Fermi level are averaged over about 0.1 eV, so beside a steep edge they take in its tail.", "The rest of the states lies in shells that aren't named, such as most elements' outer s, or in no orbital, as between the atoms. Most metals' empty p shells aren't projected on, so their neighbours' counts and shares take in part of that weight.", "These states are calculated without spin–orbit coupling, which would split Pt 5d."], "caution": "The crystal's structure or ground state is in some doubt; see the notes after the results.", "structure": {"cell": {"a": 4.085, "c": 4.213}, "sites": [["Ti", "2e", 0, 0.5, 0.5], ["Nb", "1a", 0, 0, 0], ["Pt", "1c", 0.5, 0.5, 0], ["N", "1b", 0, 0, 0.5]], "relaxed_in": "r²SCAN", "starting_structure": "a calculated one from the Alexandria database"}, "values": {"filled_shells": {"Ti 3d": {"electrons_per_atom": 2.7, "centre_eV": -2.26, "lower_mark_eV": -5.8, "upper_mark_eV": -0.3}, "Nb 4d": {"electrons_per_atom": 4.0, "centre_eV": -2.79, "lower_mark_eV": -6.2, "upper_mark_eV": -0.5}, "Pt 5d": {"electrons_per_atom": 8.9, "centre_eV": -3.78, "lower_mark_eV": -4.7, "upper_mark_eV": -2.2}, "N 2p": {"electrons_per_atom": 4.1, "centre_eV": -5.78, "lower_mark_eV": -7.1, "upper_mark_eV": -3.8}}, "states_at_the_fermi_level_per_eV_per_atom": 0.57, "mean_states_per_eV_per_atom_in_ranges_from_the_fermi_level": {"−1.5 to 0 eV": 0.76, "−0.3 to 0 eV": 0.66, "0 to 0.3 eV": 0.69, "0 to 1.5 eV": 0.89}, "shares_at_the_fermi_level_percent": {"Ti 3d": 58, "Nb 4d": 23, "Pt 5d": 11, "N 2p": 1, "the rest": 6}, "states_at_the_fermi_level_per_eV_per_atom_of_its_element": {"Ti 3d": 0.83, "Nb 4d": 0.67, "Pt 5d": 0.3, "N 2p": 0.035}}, "ground_state": {"method": "r²SCAN", "program": "our DFT code", "energy_above_hull_meV_per_atom": 90, "magnetic_order": "ferromagnetic"}, "notes_on_the_results": {"notes": ["Within 1.5 eV of the Fermi level the density of states, per eV and atom and averaged over about 0.1 eV, is highest (1.07) at +0.90 eV. Within 1.5 eV of the Fermi level it is lowest (0.55) at +0.05 eV.", "The remaining notes are on the crystal's structure and ground state.", "DFT often gives a metal weak moments that the real one lacks, so this one's may not be real."]}, "run_times": {"this_property": ["Our DFT code, r²SCAN single point with density of states, 2 runs (5 atoms, 16×16×16 k-mesh for the density of states, spin-polarised): 18 s (9×9×9 k-mesh) and 28 s (13×13×13 k-mesh) on 16 vCPUs (Intel Xeon)."]}}